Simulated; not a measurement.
{"formula": "BiMnO3", "space_group": "C2/c", "property": "band gap and magnetic moments under pressure", "method": {"name": "r²SCAN+U (U = 1.7 eV on Mn), from cells of slightly less and more volume with the shape and atoms relaxed, at 0 K", "program": "dft", "known_error": "In our tests of r²SCAN on nine mostly stiff crystals without moments, the gap's dE/d ln V was on average 1.0 eV from the measured one and its dE/dP 7 meV per GPa, though a soft crystal's error per GPa can be many times that, and those tests say nothing of a magnet's slopes."}, "notes": ["The slopes leave out spin–orbit coupling, which can change them.", "The remaining notes are on the crystal's structure and ground state.", "In our tests on oxides, the gap in r²SCAN with a U missed measured ones by 0.5 eV on average, and was about as often too wide as too narrow.", "r²SCAN+U can choose the wrong magnetic order, or give one to a crystal that really has none."], "values": {"gap_slope_with_pressure_meV_per_GPa": -59.9, "gap_slope_with_log_volume_eV": 6.06, "least_direct_gap_slope_with_log_volume_eV": 5.71, "log_moment_slope_with_log_volume": 0.14, "hydrostatic_bulk_modulus_GPa": 101}, "structure": {"cell": {"a": 9.583, "b": 5.634, "c": 9.891, "beta": 110.74}, "sites": [["Bi", "8f", 0.1366, 0.2161, 0.6261], ["Mn", "4c", 0.25, 0.25, 0], ["Mn", "4e", 0, 0.2133, 0.25], ["O", "8f", 0.0981, 0.1732, 0.0812], ["O", "8f", 0.147, 0.0453, 0.8358], ["O", "8f", 0.1465, 0.4325, 0.3684]], "relaxed_in": "r²SCAN+U (U = 1.7 eV on Mn)", "starting_structure": "a calculated one from the Materials Project"}, "ground_state": {"method": "r²SCAN+U", "program": "dft", "energy_above_hull_meV_per_atom": 23, "band_gap_eV": 0.31, "band_gap_with_spin_orbit_eV": 0.3, "magnetic_order": "ferromagnetic"}, "notes_on_the_results": {"notes": ["With 1% less and more volume (steps of 0.01 in ln V), and the shape and atoms relaxed, in the same magnetic order, the pressure changes by +1.05 and −0.98 GPa, which is a bulk modulus of 101 GPa. Each 1% of volume changes a by 0.32%, b by 0.47% and c by 0.29%, and the angles too.", "The r²SCAN+U gap changes by −61 meV when squeezed and by +60 meV when stretched, so dE/d ln V is 6.06 eV and dE/dP is −59.9 meV per GPa.", "The least direct gap changes by −58 meV when squeezed and by +56 meV when stretched, so its dE/d ln V is 5.71 eV and its dE/dP is −56.4 meV per GPa.", "The integral of the spin density's size, which is 0.85 μB per atom, changes by −0.14% when squeezed and by +0.14% when stretched, so d ln m/d ln V is 0.14. The net moment doesn't change.", "The remaining notes are on the crystal's structure and ground state.", "The crystal's relaxation began in space group Cc with 20 atoms in the primitive cell, and ended within 0.03 Å of the higher symmetry of space group C2/c."]}, "run_times": {"this_property": ["r²SCAN+U relaxation in a fixed cell, 7 runs (20 atoms, 160 k-points, spin-polarised): from 36 s (1 step) to 2.3 min (5 steps) on 16 vCPUs (AMD EPYC), summing to 9.5 min.", "r²SCAN+U single point with band energies, 3 runs (20 atoms, 160 k-points, bands at 64 k-points, spin-polarised): 39 to 48 s each on 16 vCPUs (AMD EPYC), summing to 2.1 min.", "Together these used 3.1 vCPU-hours."]}}